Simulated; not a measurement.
{"formula": "C17H20N2O", "space_group": "P1", "property": "orbital make-up of the electronic states", "method": {"name": "r²SCAN+rVV10, with Löwdin's projections of the states", "program": "our DFT code", "known_error": "In our tests on 61 crystals, our DFT code and VASP agreed within 0.05 eV on a centre and 1 point on a share nine times in ten, but another choice of orbitals often changes a share by 10 to 60% of itself, and typically moves a centre by 0.1 eV, or by 0.3 for an early metal's d and 0.7 for a metal's p."}, "notes": ["Our DFT code projects the states on free atoms' orbitals, made orthogonal by Löwdin's method, and our own script averages over energy, so counts and shares are approximate.", "A shell's centre is the mean energy of the middle 80% of its filled states, over all its element's atoms, and its marks are the means around their 10% and 90% points. Its count includes its share of the bonds, so a formally empty shell has one too.", "Energies are from the valence-band top, and states are counted down to −12 eV. A shell may have gaps between its marks, so its centre is a mean and needn't be a level. Weight in a distant band can pull a mark far out, and the centre too.", "The shares of the highest filled and the lowest empty state are means over any states that are degenerate with them. Those within 0.3 eV can differ, since a flatter band nearby can outweigh that state.", "The rest of the states lies in shells that aren't named, such as most elements' outer s, or in no orbital, as between the atoms.", "The remaining notes are on the crystal's structure and ground state.", "In a crystal of molecules, the gap in r²SCAN+rVV10 was typically 35 to 45% narrower than by G₀W₀ in our tests."], "caution": "Some of these results are doubtful; see the notes after them.", "values": {"filled_shells": {"C 2p": {"electrons_per_atom": 2.8, "centre_eV": -4.87, "lower_mark_eV": -9.2, "upper_mark_eV": -1.5}, "H 1s": {"electrons_per_atom": 0.7, "centre_eV": -5.42, "lower_mark_eV": -9.5, "upper_mark_eV": -3.2}, "O 2p": {"electrons_per_atom": 4.7, "centre_eV": -3.13, "lower_mark_eV": -6.5, "upper_mark_eV": -1.1}, "N 2p": {"electrons_per_atom": 3.7, "centre_eV": -5.63, "lower_mark_eV": -10.6, "upper_mark_eV": -0.6}}, "shares_within_0.3_eV_of_the_valence_band_top_percent": {"C 2p": 59, "N 2p": 36, "O 2p": 3, "H 1s": 1, "the rest": 2}, "shares_within_0.3_eV_of_the_conduction_band_bottom_percent": {"C 2p": 89, "H 1s": 2, "O 2p": 1, "N 2p": 1, "the rest": 8}, "shares_of_the_highest_filled_state_percent": {"C 2p": 60, "N 2p": 36, "O 2p": 2, "H 1s": 1, "the rest": 2}, "shares_of_the_lowest_empty_state_percent": {"C 2p": 89, "H 1s": 1, "O 2p": 1, "the rest": 9}}, "structure": {"cell": {"a": 5.903, "b": 7.683, "c": 8.872, "alpha": 114.81, "beta": 101.31, "gamma": 99.78}, "sites": [["C", "1a", 0, 0, 0], ["C", "1a", -0.0133, 0.6076, 0.1499], ["C", "1a", 0.0035, 0.778, 0.2996], ["C", "1a", 0.0557, 0.1639, 0.7795], ["C", "1a", 0.1639, 0.9558, 0.9059], ["C", "1a", 0.1917, 0.0384, 0.7955], ["C", "1a", 0.2338, 0.3709, 0.4703], ["C", "1a", 0.5007, 0.4712, 0.5125], ["C", "1a", 0.5396, 0.6911, 0.5607], ["C", "1a", 0.5794, 0.5957, 0.0242], ["C", "1a", 0.5917, 0.3682, 0.357], ["C", "1a", 0.5991, 0.7669, 0.1738], ["C", "1a", 0.6426, 0.3045, 0.6881], ["C", "1a", 0.7747, 0.5151, 0.0103], ["C", "1a", 0.8101, 0.8587, 0.3122], ["C", "1a", 0.8627, 0.1249, 0.9835], ["C", "1a", 0.8905, 0.2074, 0.8729], ["H", "1a", 0.0784, 0.2299, 0.6949], ["H", "1a", 0.1377, 0.545, 0.1403], ["H", "1a", 0.1703, 0.8506, 0.4057], ["H", "1a", 0.1317, 0.376, 0.3562], ["H", "1a", 0.1657, 0.4495, 0.5787], ["H", "1a", 0.2026, 0.2146, 0.4411], ["H", "1a", 0.272, 0.8595, 0.9203], ["H", "1a", 0.3217, 0.0098, 0.7237], ["H", "1a", 0.4127, 0.5225, 0.9181], ["H", "1a", 0.4437, 0.7069, 0.4512], ["H", "1a", 0.4738, 0.7661, 0.671], ["H", "1a", 0.4472, 0.8285, 0.1845], ["H", "1a", 0.4834, 0.3702, 0.2429], ["H", "1a", 0.5788, 0.2133, 0.3272], ["H", "1a", 0.7299, 0.7675, 0.5951], ["H", "1a", 0.7317, 0.6039, 0.7722], ["H", "1a", 0.735, 0.1597, 0.0568], ["H", "1a", 0.7786, 0.4475, 0.3842], ["H", "1a", 0.8185, 0.9892, 0.4287], ["H", "1a", 0.9796, 0.9385, 0.088], ["O", "1a", 0.5559, 0.1324, 0.5694], ["N", "1a", 0.6423, 0.4693, 0.6685], ["N", "1a", 0.7579, 0.341, 0.8585]], "relaxed_in": "r²SCAN+rVV10", "starting_structure": "a measured one from the Crystallography Open Database"}, "ground_state": {"method": "r²SCAN+rVV10", "program": "our DFT code", "energy_above_hull_meV_per_atom": 132, "magnetic_order": "none"}, "notes_on_the_results": {"notes": ["What a shell has below the lowest energy that is counted, as in the 2s bands of N, O and F, is left out, so its count can be short. That limit may run through a band here, so the marks and centres of N 2p may depend on it."]}, "run_times": {"this_property": ["Our DFT code, r²SCAN+rVV10 single point with density of states (40 atoms, 80 k-points, 720-point k-mesh for the density of states): 2.1 min on 16 vCPUs (AMD EPYC)."]}}